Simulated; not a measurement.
{"formula": "Ga2Te3", "space_group": "P2_1/c", "property": "band gap under pressure", "method": {"name": "r²SCAN+rVV10, from cells of slightly less and more volume with the shape and atoms relaxed, at 0 K", "program": "dft", "known_error": "In our tests of r²SCAN on nine mostly stiff crystals without moments, the gap's dE/d ln V was on average 1.0 eV from the measured one and its dE/dP 7 meV per GPa, though a soft crystal's error per GPa can be many times that."}, "notes": ["Its molecules, chains or layers are only weakly bound to one another, so the modulus, and any slope per GPa, is rough.", "The slopes leave out spin–orbit coupling, which can change them.", "The remaining notes are on the crystal's structure and ground state.", "Without spin–orbit coupling, a narrow gap in r²SCAN+rVV10 of a compound of Sb, Te, Hg or Tl can be too wide as well as too narrow.", "With spin–orbit coupling a gap in r²SCAN+rVV10 is usually too narrow, so it needn't be nearer the real one than the gap without."], "caution": "The crystal's structure or ground state is in some doubt; see the notes after the results.", "structure": {"cell": {"a": 7.181, "b": 12.761, "c": 14.29, "beta": 89.54}, "sites": [["Ga", "4e", 0.0705, 0.0594, 0.3204], ["Ga", "4e", 0.0838, 0.7437, 0.3165], ["Ga", "4e", 0.4178, 0.0967, 0.6896], ["Ga", "4e", 0.4307, 0.0896, 0.1729], ["Te", "4e", 0.0732, 0.0635, 0.1317], ["Te", "4e", 0.0866, 0.7359, 0.1374], ["Te", "4e", 0.0942, 0.1013, 0.5978], ["Te", "4e", 0.4092, 0.7469, 0.9051], ["Te", "4e", 0.406, 0.0854, 0.8689], ["Te", "4e", 0.4281, 0.0843, 0.3615]], "relaxed_in": "r²SCAN+rVV10", "starting_structure": "a guess, made by putting other elements into another crystal's structure, and relaxing or resizing it with learned potentials"}, "values": {"gap_slope_with_pressure_meV_per_GPa": -136, "gap_slope_with_log_volume_eV": 2.44, "least_direct_gap_slope_with_log_volume_eV": 2.02, "hydrostatic_bulk_modulus_GPa": 18.0}, "ground_state": {"method": "r²SCAN+rVV10", "program": "dft", "energy_above_hull_meV_per_atom": 17, "band_gap_eV": 1.13, "band_gap_with_spin_orbit_eV": 1.0, "magnetic_order": "none"}, "notes_on_the_results": {"notes": ["With 2% less and more volume (steps of 0.02 in ln V), and the shape and atoms relaxed, the pressure changes by +0.39 and −0.33 GPa, which is a bulk modulus of 18.0 GPa. Each 1% of volume changes a by 0.16%, b by 0.37% and c by 0.48%, and the angles too.", "The r²SCAN+rVV10 gap changes by −49 meV when squeezed and by +49 meV when stretched, so dE/d ln V is 2.44 eV and dE/dP is −135.6 meV per GPa.", "The least direct gap changes by −41 meV when squeezed and by +40 meV when stretched, so its dE/d ln V is 2.02 eV and its dE/dP is −112.2 meV per GPa.", "The remaining notes are on the crystal's structure and ground state.", "The crystal lies 17 meV per atom above another structure of this formula, one from the Materials Project in space group Cc.", "The ground state's band edges weren't searched for again with spin–orbit coupling, so its gap with that may be too wide."]}, "run_times": {"this_property": ["r²SCAN+rVV10 relaxation in a fixed cell, 9 runs (40 atoms, 45 k-points): from 52 s to 1.7 min (both of those: 3 steps) on 16 vCPUs, summing to 10 min.", "r²SCAN+rVV10 single point with band energies, 3 runs (40 atoms, 8 k-points, bands at 17 k-points): 17 to 25 s each on 16 vCPUs, summing to 67 s.", "Together these used 3.0 vCPU-hours."]}}